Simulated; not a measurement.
{"formula": "Eu2Re6S11", "space_group": "R-3c", "property": "Bader charges", "method": {"name": "r²SCAN, with Bader's analysis of the density", "program": "our DFT code", "known_error": "In our tests on over 100 crystals, our DFT code's and VASP's mean charges of an element differed by 0.01 e in the median, and by about 0.3 e at most, in perchlorates, where our DFT code's match a calculation with all the electrons."}, "notes": ["Sites are numbered by element in the order of the structure's list, and are given only where an element's atoms differ by 0.05 e or more.", "A Bader charge is not an oxidation state: in a salt it's usually smaller, and in an alloy it also counts how the atoms share the space.", "Our own script averages the atoms' charges, and gives any maximum of the density on a bond between two like atoms of a non-metal or metalloid to those atoms.", "The values leave out spin–orbit coupling.", "The remaining notes are on the crystal's structure and ground state.", "r²SCAN can make the volume of a compound of divalent Eu 5% too small.", "r²SCAN puts europium's filled 4f states too high, so the real gap may be much wider than r²SCAN's.", "With spin–orbit coupling a gap in r²SCAN is usually too narrow, so it needn't be nearer the real one than the gap without.", "r²SCAN can choose the wrong magnetic order, or give one to a crystal that really has none."], "caution": "The crystal's structure or ground state is in some doubt; see the notes after the results.", "structure": {"cell": {"a": 9.068, "c": 31.553}, "sites": [["Eu", "12c", 0, 0, 0.1899], ["Re", "36f", 0.0288, 0.178, 0.4658], ["S", "12c", 0, 0, 0.0927], ["S", "18e", 0.7485, 0, 0.25], ["S", "36f", 0.0024, 0.3891, 0.1968]], "relaxed_in": "r²SCAN", "starting_structure": "a measured one from the Crystallography Open Database"}, "values": {"mean_charges_e": {"Eu": 1.56, "Re": 0.98, "S": -0.82}, "charges_of_unlike_sites_e": {"S1": -0.71, "S2": -1.01, "S3": -0.76}, "mean_basin_volumes_Å3": {"Eu": 20.8, "Re": 13.3, "S": 23.0}}, "ground_state": {"method": "r²SCAN", "program": "our DFT code", "energy_above_hull_meV_per_atom": 0, "magnetic_order": "ferromagnetic", "kind_of_order_is_decided_in_this_method": false}, "notes_on_the_results": {"notes": ["The remaining notes are on the crystal's structure and ground state.", "The magnetic order is undecided, since the lowest states are too close to rank with confidence.", "The ground state's band edges weren't searched for again with spin–orbit coupling, so its gap with that may be too wide."]}, "run_times": {"this_property": ["Our DFT code, r²SCAN single point with Bader charges (38 atoms, 4×4×4 k-mesh, spin-polarised): 95 s on 16 vCPUs (AMD EPYC)."]}}